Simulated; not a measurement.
{"formula": "LaNi5Cu7", "space_group": "Imm2", "property": "Bader charges", "method": {"name": "r²SCAN, with Bader's analysis of the density", "program": "our DFT code", "known_error": "In our tests on over 100 crystals, our DFT code's and VASP's mean charges of an element differed by 0.01 e in the median, and by about 0.3 e at most, in perchlorates, where our DFT code's match a calculation with all the electrons."}, "notes": ["Sites are numbered by element in the order of the structure's list, and are given only where an element's atoms differ by 0.05 e or more.", "A Bader charge is not an oxidation state: in a salt it's usually smaller, and in an alloy it also counts how the atoms share the space.", "Our own script averages the atoms' charges, and gives any maximum of the density on a bond between two like atoms of a non-metal or metalloid to those atoms.", "Electrons between the atoms, as in an electride, count as an atom's unless the density has a maximum there."], "values": {"mean_charges_e": {"La": 1.52, "Ni": -0.24, "Cu": -0.05}, "charges_of_unlike_sites_e": {"Cu1": 0.03, "Cu2": 0.03, "Cu3": -0.15, "Cu4": -0.14, "Cu5": 0.02}, "mean_basin_volumes_Å3": {"La": 18.9, "Ni": 12.1, "Cu": 12.3}}, "structure": {"cell": {"a": 4.745, "b": 8.359, "c": 8.353}, "sites": [["La", "2a", 0, 0, 0], ["Ni", "2b", 0, 0.5, 0.2715], ["Ni", "8e", 0.2498, 0.2484, 0.7531], ["Cu", "2a", 0, 0, 0.3566], ["Cu", "2a", 0, 0, 0.6485], ["Cu", "2b", 0, 0.5, 0.7368], ["Cu", "4d", 0, 0.2684, 0.5029], ["Cu", "4d", 0, 0.3559, 0.0049]], "relaxed_in": "r²SCAN", "starting_structure": "a calculated one from the Alexandria database"}, "ground_state": {"method": "r²SCAN", "program": "our DFT code", "energy_above_hull_meV_per_atom": 43, "magnetic_order": "none"}, "run_times": {"this_property": ["Our DFT code, r²SCAN single point with Bader charges (13 atoms, 540 k-points): 43 s on 16 vCPUs (AMD EPYC)."]}}